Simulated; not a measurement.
{"formula": "CdGaPS", "space_group": "R3m", "property": "point defect", "of": {"defect": "O on P's site"}, "method": {"name": "r²SCAN supercell at one k-point, searched from several starting structures in PBEsol, corrected for its size, and set against HSE06's band edges", "program": "VASP 6.6.1, with our DFT code for the band edges and the permittivity, and pydefect 0.10.1 for the correction"}, "notes": ["Charges from +1 to −3 were calculated, in a supercell of 48 atoms whose images lie 10.6 Å apart. There, at one mean-value k-point, away from Γ, VASP relaxed 20 defect structures with PBEsol, and then, with r²SCAN, the best at each charge that the defect held. A relaxation stops, often at its first step in the second functional, once it is predicted to gain under 4 meV more in the first or 8 meV in the second, and that gain is counted. One that runs out of steps may have up to 50 meV left. The size correction (after Kumagai and Oba) uses a static permittivity of 10.5 to 10.6 by axis.", "O₂ is taken as no richer than at 1000 K and 1 bar, and all else is at 0 K.", "Only the nearest neighbours are listed, so longer bonds may be left out.", "The remaining notes are on the crystal's structure and ground state.", "The gap in r²SCAN is typically 20 to 30% too narrow, by our tests."], "caution": "Some of these results are doubtful; see the notes after them.", "values": {"host_band_gap_eV": 2.13, "stable_charges": [1, -1], "transition_levels": [{"charges": "+1/-1", "above_valence_band_eV": 1.49, "below_conduction_band_eV": 0.64}], "formation_energy_with_fermi_level_at_valence_band_top_eV": {"+1": 0.89, "0": 2.64, "-1": 3.87, "-2": 6.99}, "formation_energy_with_fermi_level_in_mid_gap_eV": 1.96, "growth_for_these_energies": {"favours_the_defect": "most", "chemical_potentials_from_elements_at_0_K_eV": {"O": -3.36, "P": -0.87}, "in_equilibrium_with": ["the phases into which the crystal would decompose, in its place", "solid GaP from the Materials Project", "solid GaO from our own calculations"]}, "capture_of_a_carrier": {"charge_before": -1, "captures": "hole", "zero_phonon_line_eV": 1.22, "relaxation_energy_eV": 0.44, "mean_phonon_energy_meV": 32, "huang_rhys_factor": null, "classical_barrier_to_nonradiative_capture_eV": 0.34, "emission_peak_if_radiative_eV": 0.78, "emission_width_at_300_K_eV": 0.38}}, "structure": {"cell": {"a": 3.949, "c": 19.997}, "sites": [["Cd", "3a", 0, 0, 0], ["Ga", "3a", 0, 0, 0.4949], ["P", "3a", 0, 0, 0.1261], ["S", "3a", 0, 0, 0.6112]], "relaxed_in": "r²SCAN", "starting_structure": "a calculated one, made by putting other elements into a structure from the Materials Project or the Crystallography Open Database and relaxing it with the learned potential PET-OMat"}, "ground_state": {"method": "r²SCAN", "program": "our DFT code", "energy_above_hull_meV_per_atom": 39, "magnetic_order": "none"}, "notes_on_the_results": {"notes": ["Aligned by the mean electrostatic potential, HSE06's valence-band top lies 0.29 eV below r²SCAN's, and its conduction-band bottom 0.17 eV above r²SCAN's, whose gap is 1.67 eV with the supercell's settings. Unless it is said below, a deep level stays put while those edges move, so its depth changes by that edge's shift.", "The level (+1/−1) takes more than one electron at once (negative U), and there the charge 0 lies 0.26 eV higher.", "At a charge of +1, it has 2 Ga at 1.98 Å and 1 Cd at 2.32 Å, where P had 3 Ga at 2.39 Å and 1 Cd at 2.52 Å (of which 1 Ga is now 3.36 Å away), and lies 0.5 Å off the site. At a charge of −1, it has 2 Ga at 1.87 Å and 1 Cd at 2.48 Å, where P had 3 Ga at 2.39 Å and 1 Cd at 2.52 Å (of which 1 Ga is now 3.11 Å away), and lies 0.9 Å off the site, and one Cd atom has moved 0.9 Å towards the defect's site.", "These energies put the crystal 39 meV per atom above its competing phases of other formulas, so it is taken as level with them, which narrows the chemical potentials' range or fixes them.", "At a charge of −1 the defect can capture a hole from the valence-band top, which frees 1.22 eV. The atoms then move, by 11.2 amu^½ Å in mass-weighted distance, and give 0.44 eV to phonons, so the emission peaks at 0.78 eV. Of that relaxation, 0.06 eV is the correction for the cell's size, mostly for the ions' polarisation beyond it. The motion and its forces are only those within the cell. By the forces that set off that motion, the phonons' mean energy is 32 meV, and so the Huang–Rhys factor is 14. That makes the band 0.28 eV wide at half its height in the cold, and 0.38 eV at 300 K. The two states' parabolas cross 0.34 eV up, which is the classical barrier to capture without light. Any error in HSE06's gap passes into these energies. This capture is at the level (0/−1), 1.22 eV above the valence-band top and 0.91 eV below the conduction-band bottom. That isn't among the levels above, since the state at a charge of 0 misses being stable by 0.26 eV where it comes nearest. In that state, with one unpaired electron and 47% of the atoms' spin on one Cd, three Ga and one O, it has 3 Ga at 2.09 to 2.13 Å and 1 Cd at 2.46 Å, where P had 3 Ga at 2.39 Å and 1 Cd at 2.52 Å. Stiff modes rule the phonons' mean energy, and far softer ones the atoms' motion, so that Huang–Rhys factor can't be trusted. In our tests in GaN, this method's emission peaks were 0.15 to 0.9 eV too low.", "With the Fermi level at the valence-band top, the formation energy is 9.42 eV at a charge of −3. By these runs that charge is never stable, and in a larger cell the defect may not keep it."], "on_the_method": {"known_error": "Twenty donors' levels were 0.15 eV from measured ones on average, but the seven deeper than 0.1 eV were 0.4 off and the worst 1.4; formation energies were 0.5 eV off for Schottky and Frenkel pairs, nearly all in halides, and a like calculation of neutral oxygen vacancies was 0.8 eV off."}}, "run_times": {"this_property": ["Our DFT code, r²SCAN single point (4 atoms, 108 k-points): 5 s on 4 vCPUs (AMD EPYC).", "Our DFT code, HSE06 single point (4 atoms, 108 k-points): 11 s on 16 vCPUs (AMD EPYC).", "Our DFT code, r²SCAN single point with band energies (4 atoms, 256 k-points, bands at 4 k-points): 8 s on 4 vCPUs (AMD EPYC).", "Our DFT code, r²SCAN DFPT Γ-point phonons, permittivity and Born charges with their ground state (4 atoms, 196 k-points, 784-point k-mesh for the density and further k-points of its own for the field's response): 95 s on 4 vCPUs (AMD EPYC).", "pydefect, finite-size charge corrections, 21 runs: 2 to 3 s each on 4 vCPUs, summing to 53 s.", "Its runs, timed or not, include those on the perfect crystal, and any on an element, but not those behind its hull of competing phases."]}}